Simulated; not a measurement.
{"formula": "Sr2UPuO6", "space_group": "P2_1/c", "property": "orbital make-up of the electronic states", "method": {"name": "r²SCAN+U (U = 1 eV on uranium and 1 eV on Pu), with Löwdin's projections of the states", "program": "dft", "known_error": "We haven't tested it with a U on an f shell, and without a U another choice of orbitals often changes a share by 10 to 60% of itself, and typically moves a centre by 0.1 eV, or by 0.3 for an early metal's d and 0.7 for a metal's p."}, "notes": ["The DFT code projects the states on free atoms' orbitals, made orthogonal by Löwdin's method, and our own script averages over energy, so counts and shares are approximate.", "A shell's centre is the mean energy of the middle 80% of its filled states, over all its element's atoms, and its marks are the means around their 10% and 90% points. Its count includes its share of the bonds, so a formally empty shell has one too.", "What a shell has below the lowest energy that is counted, as in the 2s bands of N, O and F, is left out, so its count can be short.", "Energies are from the valence-band top, and states are counted down to −12 eV. A shell may have gaps between its marks, so its centre is a mean and needn't be a level. Weight in a distant band can pull a mark far out, and the centre too.", "The U lowers the filled states of the shell that it acts on and raises the empty ones, so these figures depend on its size.", "In reality the 5f states of U and Pu are much changed by spin–orbit coupling and by correlation, which are left out, so their figures are only a rough guide.", "The shares of the highest filled and the lowest empty state are means over any states that are degenerate with them. Those within 0.3 eV can differ, since a flatter band nearby can outweigh that state.", "The rest of the states lies in shells that aren't named, such as most elements' outer s, or in no orbital, as between the atoms. Most metals' empty p shells aren't projected on, so their neighbours' counts and shares take in part of that weight.", "The empty d shell of Sr is projected on for the shares, and not for the counts.", "The d shells of Sr, U and Pu are wide enough to take in part of the neighbours' states, so their weight in the filled states can be too high.", "The remaining notes are on the crystal's structure and ground state.", "The ground state's moments on uranium and plutonium are the spins alone, without the orbital moments that spin–orbit coupling brings. The real moments on uranium and plutonium, and their order, may be quite different, or they may vanish.", "In our tests on UO₂, CeO₂ and CeF₃, the gap in r²SCAN+U was about 1 to 3 eV too narrow (against the measured gaps in Chen and Kaltsoyannis, J. Phys. Chem. C 126, 11426, 2022; Lukens et al., Chemical Science, 2023; and Itoh et al., Journal of Luminescence, 2009).", "With spin–orbit coupling a gap in r²SCAN+U is usually too narrow, so it needn't be nearer the real one than the gap without.", "r²SCAN+U can choose the wrong magnetic order, or give one to a crystal that really has none."], "caution": "The crystal's structure or ground state is in some doubt; see the notes after the results.", "structure": {"cell": {"a": 5.997, "b": 6.189, "c": 10.468, "beta": 124.68}, "sites": [["Sr", "4e", 0.268, 0.0475, 0.7537], ["U", "2a", 0, 0, 0], ["Pu", "2d", 0.5, 0, 0.5], ["O", "4e", 0.1266, 0.0513, 0.2372], ["O", "4e", 0.2589, 0.7152, 0.0668], ["O", "4e", 0.3417, 0.1912, 0.0517]], "relaxed_in": "r²SCAN+U (U = 1 eV on uranium and 1 eV on Pu)", "starting_structure": "a calculated one from the Alexandria database"}, "values": {"filled_shells": {"U 6d": {"electrons_per_atom": 1.7, "centre_eV": -5.05, "lower_mark_eV": -5.6, "upper_mark_eV": -4.1}, "U 5f": {"electrons_per_atom": 2.6, "centre_eV": -2.66, "lower_mark_eV": -4.4, "upper_mark_eV": -1.1}, "Pu 6d": {"electrons_per_atom": 1.2, "centre_eV": -4.64, "lower_mark_eV": -5.6, "upper_mark_eV": -3.4}, "Pu 5f": {"electrons_per_atom": 5.3, "centre_eV": -0.6, "lower_mark_eV": -3.0, "upper_mark_eV": -0.1}, "O 2p": {"electrons_per_atom": 4.9, "centre_eV": -4.03, "lower_mark_eV": -5.3, "upper_mark_eV": -3.0}}, "shares_within_0.3_eV_of_the_valence_band_top_percent": {"Pu 5f": 92, "O 2p": 5, "U 5f": 2, "Sr 4d": 1, "the rest": 1}, "shares_within_0.3_eV_of_the_conduction_band_bottom_percent": {"U 5f": 60, "Pu 5f": 24, "O 2p": 6, "Pu 6d": 4, "Sr 4d": 4, "the rest": 3}, "shares_of_the_highest_filled_state_percent": {"Pu 5f": 88, "O 2p": 10, "the rest": 1}, "shares_of_the_lowest_empty_state_percent": {"Pu 5f": 46, "U 5f": 42, "Sr 4d": 7, "O 2p": 3, "the rest": 2}, "other_spins_edge_below_the_valence_band_top_eV": 2.54, "other_spins_edge_above_the_conduction_band_bottom_eV": 0.36, "top_and_bottom_have_opposite_spins": false}, "ground_state": {"method": "r²SCAN+U", "program": "dft", "energy_above_hull_meV_per_atom": 0, "magnetic_order": "ferromagnetic"}, "notes_on_the_results": {"notes": ["The remaining notes are on the crystal's structure and ground state.", "The electrons with a U may settle in several states, and this is the lowest that a search found in this cell."]}, "run_times": {"this_property": ["r²SCAN+U single point with density of states, 2 runs (20 atoms, 60 k-points, 630-point k-mesh for the density of states, spin-polarised): 2.6 to 3.0 min each on 16 vCPUs (Intel Xeon).", "Of these, the runs added for the analysis of the shells (methods run: r²SCAN+U) used 49 vCPU-minutes.", "Of these, the runs added for the analysis of the band edges (methods run: r²SCAN+U) used 41 vCPU-minutes.", "A calculation may also rest on runs that weren't added for it."]}}